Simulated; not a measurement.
{"formula": "AgTe5", "space_group": "Cmcm", "property": "electric field gradients and quadrupole couplings", "method": {"name": "r²SCAN+rVV10", "program": "dft", "known_error": "In our tests on 74 crystals, 83 quadrupole couplings of various elements lay typically 10% from the measured ones, and within 25% four times in five, though small ones can be far off."}, "notes": ["The gradients are for atoms at rest. Vzz is the tensor's principal value of largest size. A site's number counts its element's sites in the structure's order.", "Spin–orbit coupling is left out, which can move the gradients at and beside Te. In our tests it moved some heavy elements' by next to nothing, and Bi's in Bi₂Se₃ by over half."], "caution": "Some of these results are doubtful; see the notes after them.", "structure": {"cell": {"a": 6.099, "b": 8.587, "c": 13.457}, "sites": [["Ag", "4c", 0, 0.1241, 0.25], ["Te", "4c", 0, 0.6183, 0.25], ["Te", "8f", 0, 0.1151, 0.5968], ["Te", "8f", 0, 0.3628, 0.0979]], "relaxed_in": "r²SCAN+rVV10", "starting_structure": "a calculated one from the Alexandria database"}, "values": {"sites": {"Ag": {"Vzz_1e21_V_per_m2": 1.96, "asymmetry": 0.02, "Vzz_axis": "along a (towards a neighbouring Te)"}, "Te1": {"Vzz_1e21_V_per_m2": -48.1, "asymmetry": 0.05}, "Te2": {"Vzz_1e21_V_per_m2": -23.1, "asymmetry": 0.86}, "Te3": {"Vzz_1e21_V_per_m2": -28.5, "asymmetry": 0.5}}}, "ground_state": {"method": "r²SCAN+rVV10", "program": "dft", "energy_above_hull_meV_per_atom": 22, "magnetic_order": "none"}, "notes_on_the_results": {"notes": ["By Löwdin's projections, Ag's d orbitals hold 9.82 electrons, and dxy + dx²−y² − (dxz + dyz)/2 − dz² is −0.05, with z along the axis of Vzz. These counts move charge from anions to cations, so they compare only between sites with like neighbours, and to about 0.03 electron. A positive imbalance makes Vzz more positive, but uneven p orbitals, which aren't counted, often outweigh it.", "At Te1, Te2 and Te3, a coarser mesh of k-points may change the gradient by up to a quarter, or by 0.04 × 10²¹ V/m² where it is small.", "Where the asymmetry is near 1, Vzz's sign and axis say little."]}, "run_times": {"this_property": ["r²SCAN+rVV10 single point with electric field gradients, 2 runs (12 atoms): 15 s (240 k-points) and 21 s (576 k-points) on 16 vCPUs (AMD EPYC).", "r²SCAN+rVV10 single point (12 atoms, 252 k-points): 24 s on 16 vCPUs (AMD EPYC).", "Together these used 16 vCPU-minutes."]}}